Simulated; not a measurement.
{"formula": "CeFeGe3", "space_group": "I4mm", "property": "magnetic ground state among collinear orders", "method": {"name": "r²SCAN", "program": "dft", "known_error": "On compounds of Ce, Yb and the actinides in our tests, it told rightly whether a magnet has a net moment or is an antiferromagnet in 29 of 41, and gave moments to 30 of 43 that have no magnetic order."}, "notes": ["The moments are spins alone, and a site's is that within a sphere whose radius is about 0.4 of its atom's shortest bond.", "A label such as Ge1 counts that element's sites, in the structure's order.", "Moments that are too large can reverse the polarisation's sign, as they do in iron.", "r²SCAN leaves the 4f electron of trivalent Ce at the Fermi level, which can make an insulator a metal. A partly filled 4f shell has several states in r²SCAN, and a calculation can end in one that is up to 0.1 eV per atom above the lowest. r²SCAN puts the magnetic metals Cr, Fe and Co too low in energy beside many of their compounds, so one that has been made can seem unstable, most of all where that element is among its competing phases.", "In our tests r²SCAN made most magnetic metals' net moments too large, a few by over half. A weak moment can be several times too large, and even a large one may not be real.", "The moment on Ce is the spin alone, without the orbital moment, which opposes the spin and is usually larger."], "caution": "Some of these results are doubtful; see the notes after them.", "structure": {"cell": {"a": 4.32, "c": 9.945}, "sites": [["Ce", "2a", 0, 0, 0], ["Fe", "2a", 0, 0, 0.3273], ["Ge", "2a", 0, 0, 0.5559], ["Ge", "4b", 0, 0.5, 0.2372]], "relaxed_in": "r²SCAN", "starting_structure": "a calculated one from the Materials Project"}, "values": {"magnetic_order": "ferrimagnetic", "kind_of_order_is_decided_in_this_method": true, "net_moment_μB_per_formula_unit": 0.11, "magnetisation_T": 0.013, "site_moments_μB": {"Ce": -0.95, "Fe": 1.44, "Ge1": -0.05, "Ge2": -0.03}, "spin_polarisation_at_fermi_level_percent": -34, "list_of_orders": [{"order": "the ground state's order (spins opposed in none of the Fe–Fe pairs at 4.32 Å, none at 5.84 Å and all of the Ce–Fe pairs at 3.26 Å)", "energy_meV_per_magnetic_atom": 0}, {"order": "spins opposed in half of the Fe–Fe pairs at 4.32 Å, half at 5.84 Å and all of the Ce–Fe pairs at 3.26 Å", "energy_meV_per_magnetic_atom": 14.9}, {"order": "the ground state's order (spins opposed in none of the Fe–Fe pairs at 4.32 Å, none at 5.84 Å and all of the Ce–Fe pairs at 3.26 Å) with another filling of the orbitals", "energy_meV_per_magnetic_atom": 18.8}, {"order": "spins opposed in all of the Fe–Fe pairs at 4.32 Å, half at 5.84 Å and all of the Ce–Fe pairs at 3.26 Å", "energy_meV_per_magnetic_atom": 19.1}]}, "measured": ["Measurements find no magnetic order (quoted by Smidman et al., arXiv:1502.01231, 2015)."], "ground_state": {"method": "r²SCAN", "program": "dft", "energy_above_hull_meV_per_atom": 18}, "notes_on_the_results": {"notes": ["By their coarse meshes of k-points, the list's energies can be several meV off.", "The polarisation is averaged over about 0.1 eV, and is negative since it favours the minority spin.", "Spins are opposed in all of the Ce–Fe pairs at 3.26 Å and in all at 3.50 Å.", "This is the lowest state found from 14 collinear starts. The list's distances and energies, per Ce or Fe atom, are from rougher runs with fewer k-points, on the structure relaxed from parallel spins. Some spins of a parallel start turned over by themselves, so there is no relaxed parallel state to compare with. The list leaves out further states, from +25 up."]}}